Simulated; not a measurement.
{"formula": "Ca2SeBr2", "space_group": "P-3m1", "property": "electric field gradients and quadrupole couplings", "method": {"name": "r²SCAN+rVV10", "program": "dft", "known_error": "In our tests on 74 crystals, 83 quadrupole couplings of various elements lay typically 10% from the measured ones, and within 25% four times in five, though small ones can be far off."}, "notes": ["The gradients are for atoms at rest. Vzz is the tensor's principal value of largest size. A coupling is the size of eQVzz/h, for the isotope's tabulated quadrupole moment Q (Stone, IAEA, INDC(NDS)-0833, 2021).", "The remaining notes are on the crystal's structure and ground state.", "The gap in r²SCAN+rVV10 is typically 20 to 30% too narrow, by our tests."], "values": {"sites": {"Ca": {"Vzz_1e21_V_per_m2": 0.38, "asymmetry": 0.0, "isotope": "43Ca", "quadrupole_coupling_size_MHz": 0.371, "highest_NQR_line_MHz": 0.08}, "Se": {"Vzz_1e21_V_per_m2": -0.94, "asymmetry": 0.0}, "Br": {"Vzz_1e21_V_per_m2": -1.81, "asymmetry": 0.0, "Vzz_axis": "along c", "isotope": "79Br", "quadrupole_coupling_size_MHz": 13.5, "highest_NQR_line_MHz": 6.76}}}, "structure": {"cell": {"a": 4.202, "c": 9.659}, "sites": [["Ca", "2d", "1/3", "2/3", 0.1768], ["Se", "1a", 0, 0, 0], ["Br", "2d", "1/3", "2/3", 0.6618]], "relaxed_in": "r²SCAN+rVV10", "starting_structure": "a calculated one from the Alexandria database"}, "ground_state": {"method": "r²SCAN+rVV10", "program": "dft", "energy_above_hull_meV_per_atom": 2, "magnetic_order": "none"}, "notes_on_the_results": {"notes": ["By Löwdin's projections, Br's p orbital along the axis of Vzz holds 1.83 electrons, and the two across it 1.82 each on average. These counts move charge from anions to cations, so they compare only between sites with like neighbours, and to about 0.03 electron. In our tests an imbalance of under 0.2 electron followed the gradient poorly.", "The remaining notes are on the crystal's structure and ground state.", "The crystal's relaxation began in space group C2/m with 5 atoms in the primitive cell, and ended within 0.03 Å of the higher symmetry of space group P-3m1."]}, "run_times": {"this_property": ["r²SCAN+rVV10 single point with electric field gradients (5 atoms, 243 k-points): 16 s on 4 vCPUs (Intel Xeon).", "r²SCAN+rVV10 single point (5 atoms, 243 k-points): 24 s on 4 vCPUs (Intel Xeon).", "Together these used 2.7 vCPU-minutes."]}}